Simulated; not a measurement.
{"formula": "Ti3Sb", "space_group": "Cmcm", "property": "a calculation that gave no result", "of": {"calculation": "magnetocrystalline anisotropy", "settings": {"functional": "r2SCAN", "self-consistent": false}}, "method": {"name": "magnetocrystalline anisotropy, for the crystal as relaxed in r²SCAN", "program": "dft"}, "notes": ["The remaining notes are on the crystal's structure and ground state.", "r²SCAN can give a metal moments that are too large, or that the real one lacks, and can choose the wrong order."], "caution": "The crystal's structure or ground state is in some doubt; see the notes after the results.", "structure": {"cell": {"a": 6.167, "b": 9.71, "c": 4.737}, "sites": [["Ti", "4c", 0, 0.1313, 0.25], ["Ti", "8g", 0.2359, 0.4053, 0.25], ["Sb", "4c", 0, 0.6681, 0.25]], "relaxed_in": "r²SCAN", "starting_structure": "a calculated one from the Open Quantum Materials Database"}, "ground_state": {"method": "r²SCAN", "program": "dft", "energy_above_hull_meV_per_atom": 20, "magnetic_order": "antiferromagnetic"}, "notes_on_the_results": {"notes": ["The anisotropy is not settled, since the spins' response to spin–orbit coupling could not be solved.", "The remaining notes are on the crystal's structure and ground state.", "The crystal lies 20 meV per atom above another structure of this formula, a measured one (COD 1531827) in space group Pm-3n.", "In its magnetic order, a distortion strains the crystal by up to 1.2% and shifts atoms by up to 0.04 Å, which is averaged out in the structure that is given."]}, "run_times": {"this_calculation": ["r²SCAN single point with force-theorem magnetic anisotropy, stopped by an error (16 atoms, 150 k-points, spin-polarised): 2.0 min on 16 vCPUs (Intel Xeon)."]}}